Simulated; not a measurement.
{"material": "amorphous Al₆₁Si₁₆P₁₂B₁₁ oxide", "family": "silicate glasses and oxynitrides", "design": {"base": "Al", "second": "B", "second_percent": 11, "third": "Si", "third_percent": 16, "fourth": "P", "fourth_percent": 12, "nitrogen": 0}, "nominal_atomic_percent": {"Al": 22.59, "B": 4.07, "O": 62.96, "P": 4.44, "Si": 5.93}, "method": "One cell of this glass, which learned potentials quenched from the melt and DFT then relaxed. One cell's values scatter about the glass's. Springs kept the hot anions from pairing. So fast a quench leaves more disorder than a real glass has, and the composition may really crystallise or unmix. VASP then calculated the cells in r²SCAN+rVV10 at one k-point, without spin. A cell counts as relaxed if no force is over 0.15 eV/Å. A learned potential proposes how the ions follow a strain or a field, and directions in which it slides are pinned. That can leave one cell's modulus a fifth too high. The moduli are Voigt's averages, an upper bound. Neighbours are counted within 1.32 times the cation's usual distance to its three nearest anions, and their means are over the cations. The mean bond length averages each kind of bond's median. The formation energy is from the elements' crystals and molecules, whose runs had their own cutoff and k-meshes, with no correction. The electrons' responses are plain r²SCAN's. The spectrum is of independent electrons on a finer mesh, with the empty bands raised by HSE06's shift. Tauc's line is fitted where α is 30,000 to 200,000 per cm, and no gap is given where it ends well below the cells' lowest transitions. The index is at 633 nm, from ε∞ in a finite field, with that spectrum's dispersion.", "check_against_measurements": {"summary": "Against measurements on dense films and bulk glasses of oxides and oxynitrides, this method's mean error, and its root-mean-square error in a change, were: density 1% low and 5% (45 cases); Young's modulus 18% low and 21% (29 cases); index 1% high and 3% (34 cases); dielectric constant κ 3% low and 37% (76 cases); Tauc gap 13% low and 23% (31 cases, and 1 with no value). Over amorphous materials of all sorts, they were 1% high and 2% for 50 bond lengths, and 1% high and 13% for 53 coordination numbers. No formation energy or thermal conductivity was compared.", "properties": {"density": {"bar": "met", "least_change_taken_as_resolved": "12%"}, "Young's modulus": {"bar": "missed, with an error in a change of 21% (23% among films), against a bar of 11% and 64% for predicting no change", "least_change_taken_as_resolved": "26%"}, "refractive index": {"bar": "missed, with an error in a change of 4.1% among films, against a bar of 3.5% and 19% for predicting no change", "least_change_taken_as_resolved": "7%"}, "dielectric constant κ": {"bar": "missed, with an error in a change of 37% (45% among films), against a bar of 15% and 90% for predicting no change", "least_change_taken_as_resolved": "45%"}, "Tauc gap": {"bar": "missed, with an error in a change of 23%, against a bar of 9% and 39% for predicting no change", "least_change_taken_as_resolved": "26%"}, "mean bond length": {"bar": "missed, with an error in a change of 2.7% among films, against a bar of 2% and 22% for predicting no change", "least_change_taken_as_resolved": "4%"}, "mean coordination number": {"bar": "missed, with an error in a change of 13% (15% among films), against a bar of 10% and 69% for predicting no change", "least_change_taken_as_resolved": "17%"}}}, "atoms_in_the_cell": {"Al": 23, "B": 4, "O": 65, "P": 5, "Si": 6}, "density_g_per_cm3": 2.773, "youngs_modulus_gpa": 99.067, "mean_coordination": 4.263, "mean_bond_length_angstrom": 1.715, "formation_energy_ev_per_atom": -2.977, "static_dielectric_constant": 6.267, "refractive_index": 1.586, "tauc_gap_ev": 6.558, "bulk_modulus_gpa": 71.115, "shear_modulus_gpa": 39.07, "electronic_dielectric_constant": 2.483, "hse06_gap_between_levels_at_gamma_ev": 6.195, "failures": [], "structure_from_the_learned_potential": {"cubic_cell_side_angstrom": 10.664, "positions_angstrom": {"Al": [[10.283, 7.084, 8.984], [3.984, 8.403, 10.426], [0.559, 8.911, 3.453], [0.193, 1.711, 2.166], [3.765, 5.793, 0.338], [9.233, 8.927, 1.582], [3.021, 5.301, 6.342], [7.329, 4.404, 9.797], [2.478, 1.394, 7.387], [8.601, 0.029, 9.775], [4.426, 1.841, 2.535], [1.894, 9.334, 8.139], [0.275, 5.894, 4.56], [5.976, 2.844, 8.042], [8.799, 4.238, 5.455], [8.97, 2.183, 8.047], [5.905, 8.461, 5.087], [7.878, 9.725, 3.938], [2.604, 0.363, 0.96], [8.005, 6.477, 3.354], [0.731, 1.306, 9.607], [1.275, 8.175, 0.274], [7.069, 2.141, 5.39]], "B": [[1.333, 7.661, 5.721], [8.375, 1.905, 3.462], [0.329, 4.58, 2.221], [9.744, 6.268, 1.102]], "O": [[2.759, 7.197, 0.493], [0.952, 0.979, 0.716], [5.297, 2.176, 4.54], [9.887, 4.967, 1.442], [7.578, 2.899, 8.893], [9.195, 5.592, 4.257], [0.42, 8.743, 1.708], [1.645, 8.588, 6.576], [3.404, 10.545, 7.423], [4.797, 5.714, 1.72], [9.156, 1.65, 2.416], [1.994, 4.137, 7.189], [6.382, 1.295, 6.869], [2.574, 9.585, 0.05], [7.123, 9.677, 5.755], [6.867, 4.518, 0.794], [0.251, 7.729, 4.806], [9.662, 1.456, 9.604], [5.91, 9.744, 8.117], [7.061, 0.287, 10.581], [3.592, 8.548, 8.677], [8.096, 5.335, 6.623], [4.028, 5.981, 7.501], [10.524, 3.179, 8.036], [4.654, 8.408, 6.249], [5.266, 3.385, 2.311], [8.562, 2.626, 6.365], [10.604, 4.521, 5.892], [8.051, 3.118, 4.075], [3.324, 4.282, 10.363], [8.354, 0.188, 7.987], [5.821, 0.799, 1.994], [2.287, 2.159, 9.158], [5.977, 3.586, 6.313], [4.852, 2.276, 9.231], [8.854, 7.092, 1.829], [9.505, 9.442, 3.367], [1.837, 6.355, 5.588], [3.91, 4.366, 5.118], [5.854, 4.636, 8.804], [3.882, 2.4, 6.692], [7.743, 0.868, 4.183], [7.431, 9.607, 2.029], [2.296, 8.674, 3.576], [0.91, 8.286, 9.178], [0.945, 0.726, 3.544], [1.114, 0.282, 8.222], [6.721, 5.319, 3.134], [9.272, 9.373, 10.586], [4.883, 6.756, 9.934], [8.368, 5.689, 9.267], [1.538, 1.709, 5.811], [6.483, 6.981, 7.823], [3.467, 0.085, 2.431], [0.931, 5.507, 3.012], [2.92, 2.265, 3.659], [7.3, 7.9, 4.127], [5.288, 9.338, 0.615], [10.496, 6.812, 0.098], [5.001, 9.159, 3.779], [3.044, 0.079, 4.852], [3.541, 1.873, 0.796], [9.081, 7.614, 7.831], [0.734, 3.312, 2.181], [0.313, 5.665, 8.14]], "P": [[0.509, 4.383, 7.368], [5.911, 4.706, 1.993], [6.348, 10.344, 1.121], [2.101, 1.265, 4.471], [4.65, 3.121, 5.592]], "Si": [[3.511, 9.681, 3.662], [6.992, 10.491, 7.185], [3.573, 2.741, 10.049], [8.02, 6.403, 7.798], [4.452, 9.321, 7.537], [5.264, 6.123, 8.464]]}}, "structure_relaxed_by_dft": {"cubic_cell_side_angstrom": 10.667, "positions_angstrom": {"Al": [[10.298, 7.084, 8.983], [3.986, 8.416, 10.432], [0.557, 8.908, 3.45], [0.186, 1.693, 2.164], [3.757, 5.801, 0.337], [9.235, 8.933, 1.585], [3.03, 5.301, 6.332], [7.336, 4.4, 9.801], [2.48, 1.399, 7.388], [8.6, 0.04, 9.787], [4.429, 1.848, 2.547], [1.889, 9.337, 8.132], [0.269, 5.894, 4.566], [5.983, 2.845, 8.042], [8.797, 4.241, 5.46], [8.986, 2.19, 8.051], [5.91, 8.468, 5.092], [7.879, 9.728, 3.936], [2.61, 0.369, 0.96], [8.003, 6.484, 3.356], [0.734, 1.302, 9.611], [1.275, 8.184, 0.27], [7.074, 2.137, 5.393]], "B": [[1.345, 7.67, 5.715], [8.374, 1.905, 3.455], [0.321, 4.567, 2.221], [9.745, 6.269, 1.094]], "O": [[2.756, 7.206, 0.491], [0.958, 0.977, 0.715], [5.297, 2.167, 4.539], [9.894, 4.961, 1.419], [7.587, 2.9, 8.89], [9.188, 5.596, 4.264], [0.422, 8.749, 1.704], [1.657, 8.603, 6.566], [3.41, 10.558, 7.424], [4.785, 5.709, 1.721], [9.15, 1.644, 2.403], [1.996, 4.141, 7.181], [6.386, 1.296, 6.877], [2.579, 9.594, 0.05], [7.128, 9.683, 5.762], [6.842, 4.516, 0.784], [0.253, 7.729, 4.802], [9.669, 1.458, 9.61], [5.914, 9.75, 8.131], [7.061, 0.291, 10.595], [3.587, 8.558, 8.683], [8.094, 5.326, 6.637], [4.036, 5.977, 7.495], [10.531, 3.187, 8.035], [4.662, 8.412, 6.257], [5.271, 3.389, 2.326], [8.572, 2.623, 6.367], [10.603, 4.531, 5.897], [8.057, 3.118, 4.079], [3.334, 4.286, 10.358], [8.355, 0.19, 8.0], [5.816, 0.797, 2.002], [2.286, 2.162, 9.158], [5.986, 3.578, 6.305], [4.856, 2.271, 9.227], [8.864, 7.096, 1.838], [9.506, 9.442, 3.364], [1.844, 6.356, 5.589], [3.922, 4.362, 5.117], [5.862, 4.634, 8.8], [3.886, 2.403, 6.69], [7.742, 0.865, 4.184], [7.426, 9.608, 2.033], [2.296, 8.667, 3.579], [0.916, 8.288, 9.175], [0.939, 0.73, 3.552], [1.116, 0.285, 8.222], [6.726, 5.325, 3.117], [9.267, 9.383, 10.595], [4.878, 6.762, 9.935], [8.371, 5.691, 9.278], [1.543, 1.706, 5.815], [6.49, 6.988, 7.834], [3.464, 0.089, 2.434], [0.915, 5.501, 3.017], [2.922, 2.265, 3.671], [7.303, 7.905, 4.135], [5.293, 9.34, 0.622], [10.498, 6.823, 0.093], [5.006, 9.169, 3.788], [3.039, 0.075, 4.851], [3.547, 1.876, 0.797], [9.093, 7.612, 7.831], [0.721, 3.296, 2.189], [0.318, 5.662, 8.147]], "P": [[0.513, 4.389, 7.368], [5.904, 4.707, 1.991], [6.346, 10.349, 1.129], [2.1, 1.262, 4.473], [4.656, 3.115, 5.591]], "Si": [[3.511, 9.68, 3.661], [6.996, 10.494, 7.195], [3.578, 2.74, 10.05], [8.025, 6.404, 7.806], [4.453, 9.331, 7.544], [5.268, 6.123, 8.467]]}}, "run_times": ["melt and quench on the learned potential PET-MAD-S 1.6 (with VASP's single points, to correct its pressure), 6 runs (97 to 103 atoms): 5,114 to 8,011 s each on 4 vCPUs (AMD EPYC).", "r²SCAN+rVV10 relaxation in VASP, 6 runs (97 to 103 atoms): 215 to 343 s each on 16 vCPUs (AMD EPYC, Intel Xeon).", "r²SCAN response to a field in VASP, 4 runs (97 to 103 atoms): 477 to 992 s each on 16 vCPUs (AMD EPYC, Intel Xeon).", "r²SCAN+rVV10 force constants in VASP, 4 runs (97 to 103 atoms): 391 to 649 s each on 16 vCPUs (AMD EPYC, Intel Xeon).", "r²SCAN+rVV10 elastic constants in VASP, 6 runs (97 to 103 atoms): 513 to 991 s each on 16 vCPUs (AMD EPYC, Intel Xeon).", "HSE06 levels in VASP, 4 runs (97 to 103 atoms): 84 to 226 s each on 16 vCPUs (AMD EPYC, Intel Xeon).", "r²SCAN optical spectrum in VASP, 4 runs (97 to 103 atoms): 383 to 604 s each on 16 vCPUs (AMD EPYC, Intel Xeon)."]}